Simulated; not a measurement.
{"film": "amorphous InGaZnO₄ of low density (5.24 g/cm³)", "defect": "an oxygen vacancy", "method": "Plane-wave PAW DFT in VASP 6.6.1, with the potentials In_d, Ga_d_GW, Zn, O and H, at 450 eV, in a periodic amorphous cell of about 72 metal atoms, made self-consistent at the one k-point (¼, ¼, ¼). Each run begins with a rough one in PBEsol, which in a charged cell gives a BRMIX warning, as it starts from neutral atoms. Every run is a single point at a structure that r²SCAN relaxed in our DFT code, in a cell that a learned potential had quenched. A defect's structure is a minimum from a search about one site. It needn't be the lowest there, nor its charge the stable one. The cell has one defect for about 100 O, and a uniform background cancels any charge. Its O are matched to the perfect film's by the least movement, which also names any vacant site, and a distance from the defect is from the nearest of that site and its H. r²SCAN and LAK are meta-GGAs, and HSE06 is a screened hybrid. A quadrupole coupling, as NMR sees it, is C_Q = eQV_zz/h, where V_zz is the largest principal value in size of the electric field gradient at the nucleus, with the atoms at rest and no spin. η is that tensor's asymmetry, from 0 to 1, and near 1 the sign of C_Q means little. Q is 2.85783 for ²H, −25.58 for ¹⁷O, 772 for ¹¹⁵In, 107 for ⁷¹Ga and 122 for ⁶⁷Zn, in mb (Pyykkö, Mol. Phys. 116, 1328, 2018), the last good to 8%. The cores are frozen, so their polarisation is left out. The atoms described are any H, any hydroxyl's O, the nearest metal to any H on metal and, where electrons are trapped, the nearby metal or pair of metals whose spheres gain most s electrons in r²SCAN. Beside an H, those must also match the metals that hold the electrons in our DFT code. If that leaves no O or no metal, the most changed one is added, which is that within 4 Å whose 1s level the defect moves most, up or down. In, Ga and Zn count as bonded to O within 2.65, 2.35 and 2.5 Å, and to H within 2.45, 2.2 and 2.25, and H to O within 1.3.", "film's_making": "The film is modelled by 8 cubic, periodic and stoichiometric cells of 168 atoms, with no surface and no hydrogen of their own. A learned potential cooled each from a melt, at 10 K/ps from 1,900 to 700 K, in a swollen box that it then released, which left it less dense, with wider voids. r²SCAN relaxed the cells to zero pressure, though a cube keeps a shear stress of about 1 GPa, and aged them: it put a vacancy (neutral, and +2) or a proton at each O, or a hydride beside each metal atom, relaxed, undid that and relaxed again, and kept any form that was over 0.04 eV lower with no O–O or metal–metal bond. A wider search can still find lower ones. A sputtered or ALD film isn't made so, and its structure may differ.", "known_errors": "Against PySCF's r²SCAN with all electrons in 11 small molecules, the gradients at In, Ga and Zn were on average 10 to 12% too small with the usual potentials, and 2 to 4% with semicore ones, which free the next s and p shells. With either they were about 4% too small at O, and 3% too large at H. In four cells of amorphous InGaZnO₄, semicore potentials raised In's by 10%, Ga's by 9% and Zn's by 4%. No value here is corrected for that. In five defects' cells with the usual potentials, a cutoff of 600 eV or four k-points moved an element's in r²SCAN by under 1% on average. No larger cell was tried, and no second code has repeated a film.", "lab_check": "Against seven measured couplings of Zn, Ga and O in crystalline oxides and hydroxides, r²SCAN's median miss was 20%, which misses our bar of 15%, LAK's 20% and HSE06's 18%. r²SCAN's were 20 to 26% too small at three Ga, 43% at the one Zn, and up to 17% too large at three O. With semicore potentials, which we tried afterwards, its median miss was 18%. We found none at In or H, or in a film.", "series": "Quadrupole couplings: oxygen vacancies in amorphous InGaZnO₄ of low density (5.24 g/cm³)", "cell": {"name": "cell 1, site 110", "atoms_with_no_defect": "In24 Ga24 Zn24 O96", "side_Å": 13.43, "film's_density_g/cm³": 5.24}, "charge": "0", "metals_about_the_vacant_site_in_the_perfect_film": "InGaZn", "atoms_within_4_Å_of_the_defect_or_described_below,_by_their_numbers_in_this_cell,_xyz_in_Å": "the vacant site: 0.00 0.00 0.00; Ga 29: 0.75 -0.92 0.68; Zn 63: -0.92 -0.96 -1.15; In 14: 0.23 2.02 0.79; O 126: 1.91 0.67 0.81; O 120: -1.30 2.13 -0.58; O 138: 0.34 -1.45 2.41; Zn 71: -2.75 1.14 0.17; O 149: 2.06 -2.25 0.35; O 143: -2.93 -0.77 -0.52; O 107: 0.05 1.44 2.77; O 142: 0.10 -2.64 -1.87; O 147: -1.44 -0.59 -3.01; O 72: -2.67 0.66 2.02; In 16: -1.16 -0.36 3.30; In 2: 3.44 1.53 -0.35; Ga 34: 1.70 -3.18 -1.19; O 100: 1.19 3.68 0.14", "nuclei": [{"nucleus": "¹⁷O of atom 138", "is": "the most changed O within 4 Å", "neighbours_(and_how_many_O_each_metal_has)": "Ga at 1.86 Å (3 O), Zn at 1.87 Å (4 O), In at 2.06 Å (6 O)", "from_the_defect_Å": 2.84, "in_the_perfect_film": "Ga at 1.81 Å (4 O), Zn at 1.86 Å (4 O), In at 2.07 Å (6 O)", "moved_from_there_Å": 0.25, "in_the_perfect_film_in_r²SCAN": {"C_Q_MHz": 4.75, "η": 0.42}, "C_Q_MHz": {"r²SCAN": 5.36, "LAK": 4.9, "HSE06": 5.56}, "η": {"r²SCAN": 0.48, "LAK": 0.53, "HSE06": 0.43}}, {"nucleus": "⁷¹Ga of atom 29", "is": "a metal with a share of the trapped electrons", "neighbours": "O at 1.86, 1.89 and 1.97 Å; nearest metal Zn at 2.49 Å", "from_the_defect_Å": 1.37, "in_the_perfect_film": "O at 1.81, 1.82, 1.86 and 1.89 Å; nearest metal In at 2.90 Å", "moved_from_there_Å": 0.59, "s_electrons_gained_in_r²SCAN": 0.1, "in_the_perfect_film_in_r²SCAN": {"C_Q_MHz": 14.0, "η": 0.82}, "C_Q_MHz": {"r²SCAN": -20.0, "LAK": -21.1, "HSE06": -21.5}, "η": {"r²SCAN": 0.63, "LAK": 0.61, "HSE06": 0.61}}, {"nucleus": "⁶⁷Zn of atom 63", "is": "a metal with a share of the trapped electrons", "neighbours": "O at 1.97, 2.09 and 2.11 Å; nearest metal Ga at 2.49 Å", "from_the_defect_Å": 1.76, "in_the_perfect_film": "O at 1.90, 1.92, 2.03 and 2.05 Å; nearest metal In at 3.13 Å", "moved_from_there_Å": 0.18, "s_electrons_gained_in_r²SCAN": 0.07, "in_the_perfect_film_in_r²SCAN": {"C_Q_MHz": 25.3, "η": 0.68}, "C_Q_MHz": {"r²SCAN": 26.9, "LAK": 27.3, "HSE06": 27.7}, "η": {"r²SCAN": 0.69, "LAK": 0.72, "HSE06": 0.75}}], "other_atoms_within_4_Å": {"columns": "the atom (and its neighbours), its distance from the defect in Å, C_Q in MHz in the perfect film in r²SCAN, the same here in r²SCAN, LAK and HSE06, and η here in r²SCAN", "rows": ["In 14 (4 O) 2.18 272 281 277 296 0.89", "O 126 (In2Ga) 2.18 -2.93 3.80 3.49 4.06 0.71", "O 120 (In2Zn) 2.56 -5.28 -5.41 -4.98 -5.74 0.82", "Zn 71 (4 O) 2.98 30.6 25.3 25.7 25.8 0.70", "O 149 (InGa2) 3.07 5.13 5.33 4.97 5.51 0.33", "O 143 (InZn3) 3.08 2.63 2.35 2.17 2.45 0.70", "O 107 (In2Ga) 3.13 5.34 5.70 5.33 5.91 0.31", "O 142 (InGaZn) 3.24 5.52 5.15 4.69 5.33 0.35", "O 147 (In2Zn2) 3.39 -3.23 -3.24 3.05 -3.44 0.97", "O 72 (In3Zn) 3.41 3.68 3.63 3.44 3.74 0.45", "In 16 (6 O) 3.52 186 186 184 196 0.97", "In 2 (4 O, was 5 O) 3.78 227 197 193 209 0.75", "Ga 34 (4 O) 3.79 -10.8 12.7 12.8 13.3 0.56", "O 100 (InZn3, was In2Zn2) 3.87 -3.23 -2.74 -2.52 -2.96 0.62"]}, "run_times": ["r²SCAN ground state, with core levels and field gradients, in VASP, 2 runs (167 to 168 atoms): 771 to 1,159 s each on 16 vCPUs (AMD EPYC, Intel Xeon).", "LAK ground state, with core levels and field gradients, in VASP (167 atoms): 1,211 s on 16 vCPUs (Intel Xeon).", "HSE06 ground state, with core levels and field gradients, in VASP (167 atoms): 3,802 s on 16 vCPUs (AMD EPYC)."]}